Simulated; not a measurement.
{"formula": "WMoTe2Se2", "space_group": "P-6m2", "property": "point defect", "of": {"defect": "Te on Se's site"}, "method": {"name": "HSE06 supercell at one k-point, with the atoms held where r²SCAN+rVV10 left them after a search in PBEsol, and corrected for its size", "program": "VASP 6.6.1, with our DFT code for the band gap and the permittivities, and pydefect 0.10.1 for the correction"}, "notes": ["Charges from +2 to −2 were calculated, in a supercell of 54 atoms whose images lie 10.2 Å apart. There, at one mean-value k-point, away from Γ, VASP relaxed 14 defect structures with PBEsol, and then, with r²SCAN+rVV10, the best at each charge that the defect held. A relaxation stops, often at its first step in the second functional, once it is predicted to gain under 4 meV more in the first or 8 meV in the second, and that gain is counted. One that runs out of steps may have up to 50 meV left. The size correction (after Kumagai and Oba) uses a static permittivity of 7.5 to 18.2 by axis.", "An electron that might trap itself beside it wasn't sought. Only the nearest neighbours are listed, so longer bonds may be left out.", "The remaining notes are on the crystal's structure and ground state.", "Without spin–orbit coupling, a narrow gap in r²SCAN+rVV10 of a compound of Sb, Te, Hg or Tl can be too wide as well as too narrow.", "With spin–orbit coupling a gap in r²SCAN+rVV10 is usually too narrow, so it needn't be nearer the real one than the gap without."], "values": {"host_band_gap_eV": 1.06, "stable_charges": [0], "transition_levels": []}, "structure": {"cell": {"a": 3.412, "c": 13.708}, "sites": [["W", "1a", 0, 0, 0], ["Mo", "1d", "1/3", "2/3", 0.5], ["Te", "2g", 0, 0, 0.3655], ["Se", "2h", "1/3", "2/3", 0.1187]], "relaxed_in": "r²SCAN+rVV10", "starting_structure": "a calculated one from the Alexandria database"}, "ground_state": {"method": "r²SCAN+rVV10", "program": "our DFT code", "energy_above_hull_meV_per_atom": 35, "magnetic_order": "none"}, "notes_on_the_results": {"notes": ["VASP then ran HSE06 on one of the defect's structures and on the perfect cell, with the atoms held. Those are the states that were stable in r²SCAN or might become so, and the hybrid hasn't tested any other charge. The valence-band top is the perfect cell's highest level, moved by r²SCAN's step from its k-point to the true top, and the gap of 1.1 eV is HSE06's by our DFT code. These values leave out spin–orbit coupling, which narrows the ground state's gap by 0.13 eV.", "The defect is neutral at every Fermi level, with no level found in the gap. No positive state was found to be stable in the gap. No negative state was found to be stable in the gap.", "Counting from the valence-band top, the study from r²SCAN+rVV10's energies, in the same gap, has no level in the gap.", "At a charge of 0, it has 3 W at 2.72 Å, where Se had 3 W at 2.56 Å."], "on_the_method": {"known_error": "This sort of defect wasn't checked systematically, but donors' levels deeper than 0.1 eV were 0.3 eV from measured ones on average, and anion vacancies' 0.5 eV."}}, "run_times": {"this_property": ["Our DFT code, r²SCAN single point, 2 runs (6 atoms): 8 s (98 k-points) and 11 s (363 k-points) on 4 vCPUs (AMD EPYC).", "Our DFT code, r²SCAN single point with band energies, 2 runs (6 atoms, 243 k-points): 10 s (bands at 18 k-points) and 21 s (bands at 98 k-points) on 4 vCPUs (AMD EPYC).", "Our DFT code, HSE06 single point with band energies (6 atoms, 128 k-points, bands at 3 k-points): 1.7 min on 16 vCPUs (Intel Xeon).", "Our DFT code, HSE06 single point (6 atoms, 128 k-points): 29 s on 16 vCPUs (AMD EPYC).", "Our DFT code, r²SCAN single point with band energies (6 atoms, 243 k-points, bands at 4 k-points): 10 s on 4 vCPUs (Intel Xeon).", "Our DFT code, r²SCAN DFPT Γ-point phonons, permittivity and Born charges with their ground state (6 atoms, 363 k-points, further k-points of its own for the field's response): 38 s on 16 vCPUs (AMD EPYC).", "pydefect, finite-size charge corrections, 11 runs: 2 to 4 s each on 4 vCPUs (AMD EPYC), summing to 32 s.", "Its runs, timed or not, include those on the perfect crystal, and the semilocal search for the defect's structures."]}}